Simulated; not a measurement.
{"formula": "CsBePuSe3", "space_group": "P2_1/m", "property": "effective masses", "method": {"name": "r²SCAN+rVV10 without spin–orbit coupling or phonons, as the bare bands' conductivity masses, averaged over each edge's carriers at 300 K", "program": "The DFT code and BoltzTraP2 26.3.1"}, "notes": ["A carrier's mass is the harmonic mean over directions.", "The distance to the next band is the least at one k-point, among the states within 0.1 eV of the edge.", "A density-of-states mass is that of one band with both spins which would hold as many carriers.", "The moments are held in their order, which a real crystal may have lost at 300 K. Another order, even of nearly the same energy, can halve or double a heavy mass.", "Values are capped at 50 mₑ. A heavier mass is only rough, and the interpolation's noise can make it far too light.", "In reality an actinide's 5f bands are much changed by spin–orbit coupling and by correlation, which are left out, so the figures for any edge that is made of them are only a rough guide.", "Coordinates of k are in the reciprocal axes of the conventional cell.", "The remaining notes are on the crystal's structure and ground state.", "A partly filled 5f shell has several states in r²SCAN, and a calculation can end in one that is up to 0.1 eV per atom above the lowest, with another gap and another ranking of the magnetic orders.", "r²SCAN puts the filled 5f levels of plutonium too high and the empty ones too low, so the real gap may be much wider than r²SCAN's.", "r²SCAN+rVV10 can choose the wrong magnetic order, or give one to a crystal that really has none."], "caution": "Some of these results are doubtful; see the notes after them.", "structure": {"cell": {"a": 9.922, "b": 4.078, "c": 9.732, "beta": 110.13}, "sites": [["Cs", "2e", 0.2072, 0.25, 0.2422], ["Be", "2e", 0.0738, 0.25, 0.6088], ["Pu", "2e", 0.6701, 0.25, 0.1488], ["Se", "2e", 0.1177, 0.25, 0.8447], ["Se", "2e", 0.5291, 0.25, 0.8342], ["Se", "2e", 0.8415, 0.25, 0.4669]], "relaxed_in": "r²SCAN+rVV10", "starting_structure": "a calculated one from the Alexandria database"}, "values": {"electron_mass_mₑ": 21, "electron_masses_by_direction_mₑ": {"along b": 8.0, "at 18° from the normal to the ab plane": "over 50", "at 18° from a": "over 50"}, "electron_density_of_states_mass_mₑ": 14, "effective_density_of_conduction_states_at_300_K_per_cm3": 1.3e+21, "conduction_bottom_at": "near k = (0.02, 0.39, −0.5)", "distance_to_the_next_conduction_band_of_its_spin_eV": 0.0, "distance_to_the_conduction_bottom_of_the_other_spin_eV": 1.08, "hole_mass_mₑ": 3.9, "hole_masses_by_direction_mₑ": {"along b": 1.4, "along [101]": 16, "at 2° from [10−1]": "over 50"}, "hole_density_of_states_mass_mₑ": 4.7, "effective_density_of_valence_states_at_300_K_per_cm3": 2.6e+20, "valence_top_at": "zone-boundary point k = (0, 0, 0.5)", "distance_to_the_next_valence_band_of_its_spin_eV": 0.0, "distance_to_the_valence_top_of_the_other_spin_eV": 1.27}, "ground_state": {"method": "r²SCAN+rVV10", "program": "dft", "energy_above_hull_meV_per_atom": 52, "magnetic_order": "ferromagnetic", "kind_of_order_is_decided_in_this_method": false}, "notes_on_the_results": {"notes": ["Electrons, whose edge lies at a point near k = (0.02, 0.39, −0.5): 7.96 mₑ along b, 79 at 18° from the normal to the ab plane and 250 at 18° from a, with a harmonic mean of 21.1. Their density-of-states mass, that of one band with both spins which would hold as many carriers as all their valleys do, is 13.6 mₑ. At the edge's own wavevector, the next band of its spin lies 0.03 eV higher. Among the states within 0.1 eV of the edge, that vertical distance falls to zero. The other spin's edge lies about 1.08 eV higher.", "Holes, whose edge lies at the zone-boundary point k = (0, 0, 0.5): 1.40 mₑ along b, 16.4 along [101] and 710 at 2° from [10−1], with a harmonic mean of 3.87. Their density-of-states mass, that of one band with both spins which would hold as many carriers as all their valleys do, is 4.75 mₑ. At the edge's own wavevector, the next band of its spin lies 0.17 eV lower. Among the states within 0.1 eV of the edge, that vertical distance falls to zero. The other spin's edge lies about 1.27 eV lower.", "HSE06 puts the conduction bottom at Γ, so the electrons' masses may differ from these.", "HSE06 puts the valence top at Γ, so the holes' masses may differ from these.", "The gap of these bands, 0.69 eV, is well under HSE06's, 2.15, so their edges may be other states than the real ones, or have other shapes.", "The remaining notes are on the crystal's structure and ground state.", "The ground state's moments on plutonium are the spins alone, without the orbital moments that spin–orbit coupling brings. The real moments on plutonium, and their order, may be quite different, or they may vanish.", "The magnetic order is undecided, since the lowest states are too close to rank with confidence."], "on_the_method": {"known_error": "We have no test on magnets or on bands as narrow as its electrons' and holes', whose masses depend strongly on the functional, and whose real carriers often hop as small polarons."}}, "run_times": {"this_property": ["r²SCAN+rVV10 single point with band energies, 6 runs (12 atoms, 120 k-points, spin-polarised): from 37 s (bands at 46 k-points) to 4.6 min (bands at 295 k-points) on 16 vCPUs, summing to 12 min.", "BoltzTraP2, band interpolation and Boltzmann transport (12 atoms, 10 bands, 558 irreducible k-points): 5 s on 4 vCPUs (AMD EPYC).", "Together these used 3.3 vCPU-hours."]}}